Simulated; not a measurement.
{"formula": "Sb2(SO4)3", "space_group": "P2_1/c", "property": "refractive index and optical absorption", "method": {"name": "r²SCAN by independent particles, moved to HSE06's gap, without excitons, local fields, phonons or spin–orbit coupling", "program": "dft", "known_error": "In our tests on 54 crystals with direct gaps over 1.2 eV, it missed the refractive index measured below the gap by 3% on average, while Abbe numbers were about a quarter too high, and absorption near the edge was often only half the measured."}, "notes": ["If p, d or f levels of Sb form a band edge, spin–orbit coupling mixes them, which can shrink the spread between polarisations.", "The remaining notes are on the crystal's structure and ground state.", "The gap in r²SCAN is typically 20 to 30% too narrow, by our tests.", "With spin–orbit coupling a gap in r²SCAN is usually too narrow, so it needn't be nearer the real one than the gap without."], "caution": "Some of these results are doubtful; see the notes after them.", "structure": {"cell": {"a": 13.169, "b": 4.822, "c": 17.804, "beta": 126.43}, "sites": [["Sb", "4e", 0.1223, 0.1969, 0.4429], ["Sb", "4e", 0.3487, 0.0552, 0.7793], ["S", "4e", 0.1625, 0.6297, 0.6091], ["S", "4e", 0.1779, 0.6759, 0.3306], ["S", "4e", 0.4419, 0.0574, 0.6123], ["O", "4e", 0.0524, 0.5058, 0.5981], ["O", "4e", 0.0948, 0.5537, 0.2387], ["O", "4e", 0.1551, 0.5606, 0.3989], ["O", "4e", 0.1361, 0.5912, 0.0705], ["O", "4e", 0.1702, 0.5248, 0.8338], ["O", "4e", 0.2072, 0.057, 0.0666], ["O", "4e", 0.2712, 0.641, 0.7112], ["O", "4e", 0.3128, 0.5882, 0.3714], ["O", "4e", 0.3184, 0.0663, 0.5193], ["O", "4e", 0.4339, 0.5474, 0.1851], ["O", "4e", 0.4701, 0.1115, 0.3938], ["O", "4e", 0.4849, 0.1422, 0.1313]], "relaxed_in": "r²SCAN", "starting_structure": "a calculated one from the Open Quantum Materials Database"}, "values": {"refractive_index_at_long_wavelengths": 1.82, "electronic_permittivity": 3.32, "refractive_index_at_589_nm": 1.85, "refractive_index_at_589_nm_by_polarisation": {"at 62° from a": 1.85, "along b": 1.85, "at 26° from c": 1.86}, "birefringence_at_long_wavelengths": 0.011, "birefringence_at_589_nm": 0.013, "abbe_number": 37, "onset_of_direct_absorption_at_1_per_μm_eV": 5.66, "onset_above_band_gap_eV": 0.08, "onset_of_direct_absorption_at_10_per_μm_eV": 5.87, "direct_absorption_at_589_nm_per_μm": 0, "efficiency_of_an_ideal_solar_cell_0.5_μm_thick_by_direct_absorption_percent": 0.0}, "ground_state": {"method": "r²SCAN", "program": "dft", "energy_above_hull_meV_per_atom": 0, "magnetic_order": "none"}, "notes_on_the_results": {"notes": ["Every transition is moved up by 0.89 eV, which makes the least direct gap 5.66 eV, as in HSE06. The band gap in HSE06 is 5.58 eV, and without phonons nothing is absorbed between the two.", "The transition across r²SCAN's least direct gap, at Γ, is allowed: its Kane energy 2|p|²/m is 1.41 eV, as a mean over polarisations.", "Some polarisation reaches 1 per μm at 5.66 eV, and at 5.80 eV all of them do, a spread of 0.15 eV. The first polarisation lies perpendicular to the bc plane and the last at 4° from c, 87° apart.", "Up to 13 eV, the mean ε₂, smoothed by 0.1 eV, has peaks of 4.0 at 6.5 eV, 3.2 at 8.4 eV and 3.0 at 11.4 eV.", "Spin–orbit coupling, which is left out, narrows the least direct gap by 0.11 eV, and may move the onsets by as much.", "The onsets share the error of HSE06's gap. In our tests on crystals other than halides to which it gave 4 to 6 eV, HSE06 missed 14 measured band gaps by 0.4 eV on average, nearly always too narrow, and 28 edges of absorption by as much, either way.", "The remaining notes are on the crystal's structure and ground state.", "The ground state's band edges weren't searched for again with spin–orbit coupling, so its gap with that may be too wide."]}, "run_times": {"this_property": ["HSE06 single point with band energies (68 atoms, 8 k-points, bands at 5 k-points): 78 s on 32 vCPUs (AMD EPYC).", "r²SCAN single point with independent-particle optics, 2 runs (68 atoms, 20 k-points): 40 s (1 k-point for the optics, 125 empty bands) and 19 min (197 empty bands, k·p interpolation between the k-points) on 16 vCPUs (AMD EPYC).", "Together these used 5.8 vCPU-hours."]}}